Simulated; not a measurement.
{"formula": "SrTiO3", "space_group": "Imma", "property": "point defect", "of": {"defect": "interstitial H"}, "method": {"name": "DD-RSH-CAM supercell at one k-point, with the atoms held where r²SCAN left them after a search in PBEsol, and corrected for its size", "program": "VASP 6.6.1, with our DFT code for the band gap and the permittivities, and pydefect 0.10.1 for the correction", "known_error": "Hydrogen's levels were 0.13 eV from measured ones on average in eight semiconductors, though in wide gaps it came out deep where a shallow state is also seen."}, "notes": ["VASP then ran DD-RSH-CAM on three of the defect's structures and on the perfect cell, with the atoms held. Those are the states that were stable in r²SCAN or might become so, and the hybrid hasn't tested any other charge. The valence-band top is the perfect cell's highest level, moved by r²SCAN's step from its k-point to the true top, and the gap of 4.3 eV is DD-RSH-CAM's by our DFT code. DD-RSH-CAM's share of exact exchange falls from 100% at short range to 18% at long range, which is the inverse of the crystal's electronic permittivity, and is half way between at 0.3 Å. Where a band edge is made of d levels whose shell isn't full, DD-RSH-CAM's gap can be far too wide: by 1 to 3 eV in the monoxides from MnO to NiO (Liu et al., 2020, J. Phys.: Condens. Matter 32, 015502). In our tests it is 0.7 eV too wide in TiO₂, whose shell is empty, and in LiCoO₂, whose cobalt has no moment, it is 6.5 eV where HSE06 gives 4.2.", "Only its likeliest places were calculated, so a lower one may have been missed. Only the nearest neighbours are listed, so longer bonds may be left out.", "A shallow level's depth isn't the hybrid's own, since the model takes its mass and permittivity from the study in r²SCAN.", "The remaining notes are on the crystal's structure and ground state.", "The gap in r²SCAN is typically 20 to 30% too narrow, by our tests."], "caution": "Some of these results are doubtful; see the notes after them.", "structure": {"cell": {"a": 5.522, "b": 7.805, "c": 5.53}, "sites": [["Sr", "4e", 0, 0.25, 0.5003], ["Ti", "4a", 0, 0, 0], ["O", "4e", 0, 0.25, 0.0228], ["O", "8g", 0.25, 0.5115, 0.25]], "relaxed_in": "r²SCAN", "starting_structure": "a calculated one from the Open Quantum Materials Database"}, "values": {"host_band_gap_eV": 4.31, "stable_charges": [1, 0], "transition_levels": [{"charges": "+1/0", "above_valence_band_eV": 4.31, "below_conduction_band_eV": 0.0, "kind": "shallow donor"}]}, "ground_state": {"method": "r²SCAN", "program": "our DFT code", "energy_above_hull_meV_per_atom": 0, "magnetic_order": "none"}, "notes_on_the_results": {"notes": ["By its imaginary polar vibration the perfect crystal would distort at 0 K, and these numbers are for the undistorted form.", "Charges from +1 to −1 were calculated, in a supercell of 60 atoms whose images lie 9.6 Å apart. There, at one mean-value k-point, away from Γ, VASP relaxed eleven defect structures with PBEsol, and then, with r²SCAN, the best at each charge that the defect held. A relaxation stops, often at its first step in the second functional, once it is predicted to gain under 4 meV more in the first or 8 meV in the second, and that gain is counted. One that runs out of steps may have up to 50 meV left. The size correction (after Kumagai and Oba) uses a static permittivity taken as over 200. In our DFT code's perturbation theory with r²SCAN a polar vibration is imaginary, at 91i cm⁻¹, so the crystal has no static permittivity of its own, and that vibration is taken as real and very soft.", "As the Fermi level rises through the gap, the defect's charge goes from +1 to 0. (+1/0) is shallow: no deeper state of its electron was found, and a hydrogen-like model with a calculated band mass of 0.85 free-electron masses binds it by under 0.01 eV. No negative state was found to be stable in the gap (though the crossing (+1/−1) lies only 0.15 eV inside the conduction band).", "Counting from the valence-band top, the study from r²SCAN's energies, in HSE06's gap of 3.4 eV, has (+1/0) shallow, under 0.01 eV from the conduction-band bottom by a hydrogen-like model.", "At a charge of +1, it has 1 O at 0.97 Å.", "In DD-RSH-CAM some of the charge is in a band at a charge of 0, so that state is left out.", "These further numbers aren't settled. A state at a charge of 0 isn't counted, since some of the charge is in a band. If it is counted, then by DD-RSH-CAM's own states, at +1, 0 and −1, (+1/0) lies 0.07 eV below the conduction-band bottom. The energy of so spread an electron depends on the cell. At its one k-point, the perfect crystal's lowest empty level lies 0.34 eV above the conduction-band bottom, and the electron gains up to 0.36 eV by exchange with itself.", "The remaining notes are on the crystal's structure and ground state.", "The crystal's relaxation began in space group Pnma with 20 atoms in the primitive cell, and ended within 0.03 Å of the higher symmetry of space group Imma."]}, "run_times": {"this_property": ["Our DFT code, r²SCAN DFPT permittivity and Born charges with their ground state (10 atoms, 5×5×5 k-mesh, further k-points of its own for the field's response): 9 s on 16 vCPUs (AMD EPYC).", "Our DFT code, RPA@r²SCAN dielectric matrix at one q-point with its ground state (10 atoms, 4 k-points, 1,070 empty bands, 150 eV screening cutoff): 7 s on 16 vCPUs (AMD EPYC).", "Our DFT code, DD-RSH-CAM single point (10 atoms, 4×4×4 k-mesh): 22 s on 16 vCPUs (Intel Xeon).", "Our DFT code, DD-RSH-CAM's screened stand-in single point with band energies (10 atoms, 4×4×4 k-mesh, bands at 4 k-points): 49 s on 16 vCPUs (Intel Xeon).", "Our DFT code, r²SCAN single point, 2 runs (10 atoms): 5 s (4×4×4 k-mesh) and 11 s (300 k-points) on 4 vCPUs (Intel Xeon).", "Our DFT code, HSE06 single point with band energies (10 atoms, 4×4×4 k-mesh, bands at 4 k-points): 26 s on 16 vCPUs (Intel Xeon).", "Our DFT code, r²SCAN single point with band energies (10 atoms, 6×6×6 k-mesh, bands at 4 k-points): 8 s on 4 vCPUs (Intel Xeon).", "Our DFT code, r²SCAN DFPT Γ-point phonons, permittivity and Born charges with their ground state (10 atoms, 5×5×5 k-mesh, further k-points of its own for the field's response): 18 s on 16 vCPUs (AMD EPYC).", "pydefect, finite-size charge corrections, 15 runs: 2 to 3 s each on 4 vCPUs, summing to 31 s.", "Its runs, timed or not, include those on the perfect crystal, and the semilocal search for the defect's structures."]}}